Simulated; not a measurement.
{"formula": "NbNi8Pt3", "space_group": "P3m1", "property": "magnetocrystalline anisotropy and orbital moments", "method": {"name": "r²SCAN with spin–orbit coupling, in the projected form, by second variation, summed by tetrahedra, without the spins' canting", "program": "dft", "known_error": "On 20 ferromagnetic metals in our tests, given their measured structures and orders, it had the measured easy direction for 16 and the anisotropy constant within a factor of two for 10, but another order can reverse its sign. r²SCAN has no unique form for spins that can tilt. On 60 random magnets with small cells, in the DFT code but with smearing, older PAW data and coarser k-meshes, the spin–orbit part in its multicollinear form, which we trust less, differed from the projected form's by a median of 21%, and had the other sign for 6."}, "notes": ["The anisotropy field is 2K/M, the magnetic hardness is √(K/μ₀M²), and the bound on the energy product is for a coercivity as large as that field.", "With so heavy an element, second variation can be a third off a self-consistent result.", "The anisotropy is for 0 K, and includes the dipolar energy. We haven't tested the orbital moments against measurements.", "An element's sites are numbered as they come in the structure.", "The remaining notes are on the crystal's structure and ground state.", "r²SCAN can give a metal moments that are too large, or that the real one lacks, and can choose the wrong order."], "values": {"anisotropy_constant_MJ_per_m3": 2.07, "anisotropy_energy_meV_per_magnetic_atom": 0.24, "easy_axis": "c", "direction_is_clear_of_the_k_point_error": true, "anisotropy_field_T": 14, "magnetic_hardness_parameter": 4.29, "bound_on_the_energy_product_kJ_per_m3": 28, "spin_magnetisation_T": 0.38, "orbital_moments_μB": {"spins along c": {"Nb": -0.009, "Ni1": 0.034, "Ni2": 0.044, "Ni3": 0.025, "Ni4": 0.019, "Pt1": 0.066, "Pt2": 0.015, "Pt3": 0.077}, "spins along a": {"Nb": -0.009, "Ni1": 0.032, "Ni2": 0.051, "Ni3": 0.019, "Ni4": 0.021, "Pt1": 0.034, "Pt2": 0.029, "Pt3": 0.092}}}, "structure": {"cell": {"a": 4.707, "c": 7.596}, "sites": [["Nb", "1a", 0, 0, 0], ["Ni", "1b", "1/3", "2/3", 0.0705], ["Ni", "1b", "1/3", "2/3", 0.5727], ["Ni", "3d", 0.1639, 0.8361, 0.3189], ["Ni", "3d", 0.5027, 0.4973, 0.8173], ["Pt", "1a", 0, 0, 0.6327], ["Pt", "1c", "2/3", "1/3", 0.1236], ["Pt", "1c", "2/3", "1/3", 0.5019]], "relaxed_in": "r²SCAN", "starting_structure": "a calculated one from the Alexandria database"}, "ground_state": {"method": "r²SCAN", "program": "dft", "energy_above_hull_meV_per_atom": 81, "magnetic_order": "ferromagnetic"}, "notes_on_the_results": {"notes": ["Spin–orbit coupling is added to the collinear state by second variation. In r²SCAN the spin moments within atomic spheres are Nb −0.07, Ni1 0.60, Ni2 0.80, Ni3 0.59, Ni4 0.58, Pt1 0.09, Pt2 0.05, Pt3 0.15 μB.", "The easy axis is c. Spins at right angles to it, along a, cost 0.235 meV per magnetic atom more, so K = 2.07 MJ/m³, to within about 0.29 from the k-points and how they are summed.", "In meV per magnetic atom, the energy along a less that along c is made of +0.169 from spin–orbit coupling in second variation with smearing, +0.067 from removing the smearing and +0.000 from the dipolar fields between the atoms (without a sample's shape). Half the change in each element's spin–orbit energy is Nb −0.006, Ni +0.060, Pt +0.108. That splits what two elements cause together equally between them, and would add up to the first part if second order were exact.", "Orbital moments are means over a site's atoms, projected on orthogonalised (Löwdin) atomic orbitals, in second variation, and positive where parallel to the atom's spin.", "The dipolar part is summed over the spin density of the run without spin–orbit coupling. It leaves out each atom's field on itself, taking an atom to be all the points that lie nearest to it.", "In its projected form, r²SCAN sees the spin density only along the direction that is being tested, so a tilt of the spins away from that direction has no exchange field. Symmetry lets the spins cant when they lie along some of these directions. The projected form leaves out the energy of that canting, which can exceed the whole anisotropy, and reverse its sign.", "The finest k-mesh has 8,640 points. The directions' energies are summed on it by tetrahedra, which have no smearing but converge more slowly with the k-mesh. The density, the spin and orbital moments and the elements' shares have a Gaussian smearing of 0.1 eV. The PAW data and the cutoff, of 627 eV, are the defaults of the DFT code."]}, "run_times": {"this_property": ["r²SCAN single point (12 atoms, 320 k-points, spin-polarised): 42 s on 8 vCPUs (Intel Xeon).", "NumPy and SciPy, dipolar sum over the spin density: 6 s on 8 vCPUs (Intel Xeon).", "r²SCAN single point with force-theorem magnetic anisotropy, continued from the converged state, 2 runs (12 atoms, 320 k-points, spin-polarised): 8.0 min (2,560-point k-mesh for the non-self-consistent bands) and 18 min (8,640-point k-mesh for the non-self-consistent bands) on 8 vCPUs (Intel Xeon).", "Together these used 3.6 vCPU-hours."]}}